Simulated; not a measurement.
{"formula": "In4SnBi", "space_group": "Pmmn", "property": "Mössbauer parameters", "of": {"nucleus": "119Sn"}, "method": {"name": "r²SCAN", "program": "dft", "known_error": "In our tests its isomer shifts missed 27 measured ones by 0.12 mm/s on average, and its splittings were typically a quarter off, and too large for tin(II)."}, "notes": ["The parameters are for atoms at rest. Velocities are for the γ ray of 23.87 keV. The splitting has the sign of eQVzz, for the excited level's tabulated quadrupole moment Q of −132 mb (Stone, IAEA, INDC(NDS)-0833, 2021).", "The isomer shift is against CaSnO₃ or SnO₂, from the density at the nucleus by a straight line that is fitted to the measured shifts of 27 sites. How well it ranks similar crystals hasn't been tested.", "Spin–orbit coupling is left out, which can move the gradients at and beside In, Sn and Bi. In our tests it moved some heavy elements' by next to nothing, and Bi's in Bi₂Se₃ by over half.", "The remaining notes are on the crystal's structure and ground state.", "r²SCAN puts grey tin, the reference for Sn, about 0.1 eV per atom too far below white tin, the metal (against the real difference in Mehl et al., arXiv:2010.07168). So a metal's formation energy can be about 0.1 eV too high for each Sn atom, as our fit to measured intermetallics also finds, with a wide scatter. That changes its energy above the hull only where elemental Sn is a competing phase."], "values": {"sites": {"Sn": {"isomer_shift_mm_per_s": 2.63, "quadrupole_splitting_mm_per_s": -0.28, "Vzz_1e21_V_per_m2": 3.27, "asymmetry": 0.53, "Vzz_axis": "along c (towards a neighbouring Bi)"}}}, "structure": {"origin_choice": 2, "cell": {"a": 5.488, "b": 6.502, "c": 9.376}, "sites": [["In", "2a", 0.25, 0.25, 0.0766], ["In", "2a", 0.25, 0.25, 0.4101], ["In", "4e", 0.25, 0.5004, 0.758], ["Sn", "2b", 0.25, 0.75, 0.0827], ["Bi", "2b", 0.25, 0.75, 0.416]], "relaxed_in": "r²SCAN", "starting_structure": "a calculated one from the Alexandria database"}, "ground_state": {"method": "r²SCAN", "program": "dft", "energy_above_hull_meV_per_atom": 88, "magnetic_order": "none"}, "notes_on_the_results": {"notes": ["At Sn, a coarser mesh of k-points changes the quadrupole splitting by 0.04 mm/s.", "By Löwdin's projections, Sn's valence shell holds 1.53 s and 2.39 p electrons, of which the p orbital along the axis of Vzz holds 0.76 electrons, and the two across it 0.82 each on average. These counts move charge from anions to cations, so they compare only between sites with like neighbours, and to about 0.03 electron. In our tests an imbalance of under 0.2 electron followed the gradient poorly. In a few test crystals an s electron was worth about +3.6 mm/s of shift, and a p electron −0.4."]}, "run_times": {"this_property": ["r²SCAN single point with electric field gradients, 2 runs (12 atoms): 13 s (280 k-points) and 24 s (560 k-points) on 16 vCPUs (AMD EPYC).", "r²SCAN single point (12 atoms, 280 k-points): 14 s on 16 vCPUs (AMD EPYC).", "Together these used 14 vCPU-minutes."]}}